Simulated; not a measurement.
{"formula": "Ba3SrZn2W2O12", "space_group": "R3m", "property": "point defect", "of": {"defect": "Li on Zn's site", "site": ["Zn", "3a", 0, 0, 0.6251]}, "method": {"name": "r²SCAN supercell at one k-point, searched from several starting structures in PBEsol, relaxed in VASP, given its energies by single points in our DFT code, corrected for its size, and set against HSE06's band edges", "program": "VASP 6.6.1 for the supercells' structures, with our DFT code for their energies, our DFT code for the band edges and the permittivity, and pydefect 0.10.1 for the correction", "known_error": "Twenty-four acceptors' levels were 0.26 eV from measured ones on average, and mostly too deep; formation energies were 0.5 eV off for Schottky and Frenkel pairs, nearly all in halides, and a like calculation of neutral oxygen vacancies was 0.8 eV off. All those tests but the oxygen vacancies' had VASP's energies for the supercells, and not our DFT code's. The cells weren't relaxed again in our DFT code, which would usually change the energies only slightly."}, "notes": ["Only the nearest neighbours are listed, so longer bonds may be left out. In such a compound of W, HSE06's gap may be too wide as well as too narrow, and the levels' depths err with it. The edges' error also passes into the formation energies of charged states, and of those with a shallow or localised carrier.", "The remaining notes are on the crystal's structure and ground state.", "In a wide-gap oxide of Ti, V, Nb, Ta, Mo or W, the gap in r²SCAN is typically 0 to 15% below the measured edge of absorption, by our tests."], "caution": "Some of these results are doubtful; see the notes after them.", "values": {"host_band_gap_eV": 4.48, "stable_charges": null, "transition_levels": [{"charges": "+2/+1", "above_valence_band_eV": null, "below_conduction_band_eV": null}, {"charges": "+1/-1", "above_valence_band_eV": null, "below_conduction_band_eV": null}], "formation_energy_with_fermi_level_at_valence_band_top_eV": {"+2": null, "+1": null, "-1": 1.91}, "formation_energy_with_fermi_level_in_mid_gap_eV": -0.33, "growth_for_these_energies": {"favours_the_defect": "most", "chemical_potentials_from_elements_at_0_K_eV": {"Li": -2.57, "Zn": -2.18}, "in_equilibrium_with": ["the phases into which the crystal would decompose, in its place", "O₂ gas at 1000 K and 1 bar", "solid Ba₂ZnWO₆ from the Materials Project", "solid Sr₂ZnWO₆ from the Materials Project", "solid Li₄WO₅ (structure by analogy)", "solid Li₂Ba₅W₃O₁₅ from the Materials Project", "solid Ba₂SrWO₆ from the Materials Project"]}, "unpaired_electrons": {"+2": null, "+1": 0, "-1": 0}}, "structure": {"cell": {"a": 5.716, "c": 27.984}, "sites": [["Ba", "3a", 0, 0, 0], ["Ba", "3a", 0, 0, 0.2499], ["Ba", "3a", 0, 0, 0.4997], ["Sr", "3a", 0, 0, 0.7498], ["Zn", "3a", 0, 0, 0.1246], ["Zn", "3a", 0, 0, 0.6251], ["W", "3a", 0, 0, 0.3756], ["W", "3a", 0, 0, 0.8739], ["O", "9b", 0.1576, 0.8424, 0.8339], ["O", "9b", 0.1599, 0.8401, 0.3362], ["O", "9b", 0.1745, 0.8255, 0.0816], ["O", "9b", 0.1748, 0.8252, 0.5806]], "relaxed_in": "r²SCAN", "starting_structure": "a calculated one from the Materials Project"}, "ground_state": {"method": "r²SCAN", "program": "our DFT code", "energy_above_hull_meV_per_atom": 6, "magnetic_order": "none"}, "notes_on_the_results": {"notes": ["Charges from +3 to −1 were calculated, in a supercell of 60 atoms whose images lie 9.9 Å apart. There, at one mean-value k-point, away from Γ, VASP relaxed 15 defect structures with PBEsol, and then, with r²SCAN, the best at each charge that the defect held. A relaxation stops, often at its first step in the second functional, once it is predicted to gain under 4 meV more in the first or 8 meV in the second, and that gain is counted. One that runs out of steps may have up to 50 meV left. The size correction (after Kumagai and Oba) uses a static permittivity of 34 to 36 by axis. Of two sites it is on the one that is lowest at a charge of −1, by 0.06 eV in PBEsol. Its other charges were started only there, and on another site its levels may differ.", "Aligned by the mean electrostatic potential, HSE06's valence-band top lies 0.83 eV below r²SCAN's, and its conduction-band bottom 0.35 eV above r²SCAN's, whose gap is 3.31 eV with the supercell's settings. These values leave out spin–orbit coupling, which narrows the ground state's gap by 0.09 eV. Unless it is said below, a deep level stays put while those edges move, so its depth changes by that edge's shift.", "The formation energies and levels are from single points in our DFT code with r²SCAN, at the same k-point, on the structures that VASP relaxed: the perfect cell's and the defect's at charges of +3, +2, +1 and −1, and also as the trapped hole distorts it. The elements' energies are our DFT code's too, as the chemical potentials are. The structures, the spins, the orbitals that decide which states count and the relaxation that follows a capture are VASP's. So are r²SCAN's own gap and band edges above.", "At a charge of −1, it has 6 O at 2.13 to 2.18 Å, where Zn had 6 O at 2.13 Å. At a charge of +2, with one unpaired electron and 81% of the atoms' spin on two O, it has 6 O at 1.92 to 2.28 Å, where Zn had 6 O at 2.13 Å, and lies 0.4 Å off the site, and one O atom has moved 1.7 Å off its site, and two O have formed a bond of 1.36 Å.", "At a charge of +1 it or the atoms near it can rearrange, but the best such structure that was found didn't come out stable: it has 6 O at 1.93 to 2.27 Å, where Zn had 6 O at 2.13 Å, and 2 O atoms have moved 0.6 to 0.8 Å off their sites, and two O have formed a bond of 1.55 Å.", "These energies put the crystal 6 meV per atom above its competing phases of other formulas, which is within the functional's error, so it is taken as level with them, which narrows the chemical potentials' range or fixes them.", "The following capture's numbers are only for information, and aren't settled, since one of its two states is never stable. At a charge of 0 the defect can capture an electron from the conduction-band bottom, which frees 3.82 eV. The atoms then move, by 3.9 amu^½ Å in mass-weighted distance, and give 1.34 eV to phonons, so the emission peaks at 2.48 eV. Of that relaxation, 0.33 eV is the correction for the cell's size, mostly for the ions' polarisation beyond it. The motion and its forces are only those within the cell. By the forces that set off that motion, the phonons' mean energy is 51 meV, and so the Huang–Rhys factor is 26. That makes the band 0.62 eV wide at half its height in the cold, and 0.71 eV at 300 K. The two states' parabolas cross 1.1 eV up, which is the classical barrier to capture without light. Any error in HSE06's gap passes into these energies. This capture is at the level (0/−1), 0.67 eV above the valence-band top and 3.82 eV below the conduction-band bottom. That isn't among the levels above, since the state at a charge of 0 misses being stable by 0.22 eV where it comes nearest. In that state the hole traps itself. It is shared by two O, which close from 2.70 to 2.32 Å and hold 51% and 33% of its orbital.", "Where this defect's charge is +2, an atom has left its site, or a carrier lies some way off, so the defect has no clear centre. The size correction's point charge is then put at whichever of several places, among the defect's parts, makes the correction largest. One point charge describes so extended a defect only roughly, so that energy and its levels are less sure.", "The closed shell at a charge of +1 came out unstable beside a stable open one, from whose structure it wasn't started. So a lower form or spin of it may have been missed, and its energy and levels aren't settled.", "With the Fermi level at the valence-band top, the formation energy is 1.24 eV at a charge of 0. By these runs that charge is never stable.", "O₂ is taken as no richer than at 1000 K and 1 bar, and all else is at 0 K. With the Fermi level near enough to the valence-band top, or less than 2.58 eV below the conduction-band bottom, its energy is below zero, so it would form until it had pushed the Fermi level back.", "Any figure here that rests on the energy at a charge of +1 may be only rough. The size correction takes the defect for one point charge, which fits at least one of its states there poorly.", "With two or more holes, this defect may have a lower structure than the search found, since two O atoms can then bond, and not every pair was tried. So the values that this is likeliest to change aren't given, and the others are for the structures that were found.", "At one or more charges, the potentials at the distant atoms, on which the correction for the supercell's size is aligned, disagree among themselves. So that correction is unusually uncertain there, and the values that it's likeliest to spoil aren't given."]}, "run_times": {"this_property": ["Our DFT code, r²SCAN single point (20 atoms, 32 k-points): 15 s on 4 vCPUs (Intel Xeon).", "Our DFT code, HSE06 single point with band energies (20 atoms, 25 k-points, bands at 3 k-points): 63 s on 16 vCPUs (AMD EPYC).", "Our DFT code, r²SCAN single point with band energies (20 atoms, 108 k-points, bands at 4 k-points): 24 s on 4 vCPUs (Intel Xeon).", "Our DFT code, r²SCAN DFPT Γ-point phonons, permittivity and Born charges with their ground state (20 atoms, 32 k-points, further k-points of its own for the field's response): 41 s on 16 vCPUs (AMD EPYC).", "pydefect, finite-size charge corrections, 24 runs: 2 to 4 s each on 4 vCPUs, summing to 63 s.", "Our DFT code, r²SCAN single point, 6 runs (60 atoms, 1 k-point): from 15 s (charged cell) to 26 s (spin-polarised, charged cell) on 4 vCPUs (Intel Xeon), summing to 1.8 min.", "Our DFT code, r²SCAN single point with band energies (20 atoms, 108 k-points, bands at 13 k-points): 57 s on 4 vCPUs (Intel Xeon).", "Its runs, timed or not, include those on the perfect crystal, and any on an element, but not those behind its hull of competing phases."]}}